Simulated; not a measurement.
{"formula": "HgCdS2", "space_group": "P-4m2", "property": "effective masses", "method": {"name": "r²SCAN+rVV10 without spin–orbit coupling or phonons, as the bare bands' conductivity masses, averaged over each edge's carriers at 300 K", "program": "The DFT code and BoltzTraP2 26.3.1"}, "notes": ["A carrier's mass is the harmonic mean over directions.", "The distance to the next band is the least at one k-point, among the states within 0.1 eV of the edge.", "Spin–orbit coupling splits a degenerate valence top, and can make the holes' density-of-states mass lighter.", "The remaining notes are on the crystal's structure and ground state.", "Without spin–orbit coupling, a narrow gap in r²SCAN+rVV10 of a compound of Sb, Te, Hg or Tl can be too wide as well as too narrow."], "caution": "Some of these results are doubtful; see the notes after them.", "structure": {"cell": {"a": 4.16, "c": 5.85}, "sites": [["Hg", "1a", 0, 0, 0], ["Cd", "1c", 0.5, 0.5, 0.5], ["S", "2g", 0, 0.5, 0.2533]], "relaxed_in": "r²SCAN+rVV10", "starting_structure": "a calculated one from the Open Quantum Materials Database"}, "values": {"electron_mass_mₑ": 0.089, "electron_masses_by_direction_mₑ": {"in the ab plane": 0.088, "along c": 0.091}, "electron_density_of_states_mass_mₑ": 0.081, "effective_density_of_conduction_states_at_300_K_per_cm3": 5.8e+17, "conduction_bottom_at": "Γ", "distance_to_the_next_conduction_band_eV": 3.04, "hole_mass_mₑ": 0.78, "hole_masses_by_direction_mₑ": {"in the ab plane": 0.78, "along c": 0.78}, "hole_density_of_states_mass_mₑ": 1.8, "effective_density_of_valence_states_at_300_K_per_cm3": 5.9e+19, "valence_top_at": "Γ", "distance_to_the_next_valence_band_eV": 0.0}, "ground_state": {"method": "r²SCAN+rVV10", "program": "dft", "energy_above_hull_meV_per_atom": 26, "magnetic_order": "none"}, "notes_on_the_results": {"notes": ["Two bands meet at the valence top.", "The gap of these bands, 0.60 eV, is well under HSE06's with spin–orbit coupling, 1.22, so a light band's mass is probably too light."], "on_the_method": {"known_error": "These bands' gap is far from HSE06's, which our tests don't cover, and a light band's mass can then be off by a factor of two or more."}}, "run_times": {"this_property": ["r²SCAN+rVV10 single point with band energies, 6 runs (4 atoms, 216 k-points): from 9 s (bands at 60 k-points) to 19 s (bands at 320 k-points) on 4 vCPUs, summing to 85 s.", "BoltzTraP2, band interpolation and Boltzmann transport (4 atoms, 4 bands, 686 irreducible k-points): 38 s on 4 vCPUs (AMD EPYC).", "Together these used 8.2 vCPU-minutes."]}}